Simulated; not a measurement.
{"formula": "Y3IrPd2", "space_group": "Cmmm", "property": "Mössbauer parameters", "of": {"nucleus": "193Ir"}, "method": {"name": "r²SCAN", "program": "dft", "known_error": "These runs use's own PAW data, which differ from the ground state's."}, "notes": ["Spin–orbit coupling is left out, which can move the gradients at and beside Ir. In our tests it moved some heavy elements' by next to nothing, and Bi's in Bi₂Se₃ by over half."], "values": {"sites": {"Ir": {"isomer_shift_mm_per_s": 1.98, "quadrupole_splitting_mm_per_s": 0.25, "Vzz_1e21_V_per_m2": 1.63, "asymmetry": 0.15, "Vzz_axis": "along c"}}}, "structure": {"cell": {"a": 4.898, "b": 14.696, "c": 6.968}, "sites": [["Y", "4k", 0, 0, 0.2446], ["Y", "8n", 0, 0.3311, 0.2419], ["Ir", "4i", 0, 0.1643, 0], ["Pd", "2b", 0.5, 0, 0], ["Pd", "2c", 0.5, 0, 0.5], ["Pd", "4j", 0, 0.1673, 0.5]], "relaxed_in": "r²SCAN", "starting_structure": "a calculated one from the Alexandria database"}, "ground_state": {"method": "r²SCAN", "program": "dft", "energy_above_hull_meV_per_atom": 18, "magnetic_order": "none"}, "notes_on_the_results": {"notes": ["The parameters are for atoms at rest. Velocities are for the γ ray of 73 keV. The splitting has the sign of eQVzz, for the ground level's tabulated quadrupole moment Q of +751 mb (Stone, IAEA, INDC(NDS)-0833, 2021).", "By Löwdin's projections in the DFT code, Ir's d orbitals hold 8.16 electrons, and dxy + dx²−y² − (dxz + dyz)/2 − dz² is −0.02, with z along the axis of Vzz. These counts move charge from anions to cations, so they compare only between sites with like neighbours, and to about 0.03 electron. A positive imbalance makes Vzz more positive, but uneven p orbitals, which aren't counted, often outweigh it.", "The isomer shift is against Ir metal, from the density at the nucleus by a straight line that is fitted to the measured shifts of 7 sites. So few sites make the known error itself unsure, and five of them are complex ions, which we calculated in salts of our own choice."]}, "run_times": {"this_property": ["r²SCAN single point with electric field gradients (12 atoms, 756 k-points): 42 s on 4 vCPUs (Intel Xeon).", "r²SCAN single point with electric field gradients on a coarser k-mesh as a check (12 atoms, 360 k-points): 68 s on 4 vCPUs (Intel Xeon).", "r²SCAN single point (12 atoms, 360 k-points): 17 s on 16 vCPUs (AMD EPYC).", "Together these used 12 vCPU-minutes."]}}